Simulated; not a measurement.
{"material": "amorphous Zr₅₆Y₃₁Ta₁₃ oxide", "family": "amorphous high-κ oxides", "design": {"base": "Zr", "second": "Y", "second_percent": 31, "third": "Ta", "third_percent": 13, "fourth": null, "fourth_percent": 0, "nitrogen": 0}, "nominal_atomic_percent": {"O": 65.64, "Ta": 4.47, "Y": 10.65, "Zr": 19.24}, "method": "One cell of this glass, which learned potentials quenched from the melt and DFT then relaxed. One cell's values scatter about the glass's. Springs kept the hot anions from pairing. So fast a quench leaves more disorder than a real glass has, and the composition may really crystallise or unmix. VASP then calculated the cells in r²SCAN+rVV10 at one k-point, without spin. A cell counts as relaxed if no force is over 0.15 eV/Å. A learned potential proposes how the ions follow a strain or a field, and directions in which it slides are pinned. That can leave one cell's modulus a fifth too high. The moduli are Voigt's averages, an upper bound. Neighbours are counted within 1.32 times the cation's usual distance to its three nearest anions, and their means are over the cations. The mean bond length averages each kind of bond's median. The formation energy is from the elements' crystals and molecules, whose runs had their own cutoff and k-meshes, with no correction. The electrons' responses are plain r²SCAN's. The spectrum is of independent electrons on a finer mesh, with the empty bands raised by HSE06's shift. Tauc's line is fitted where α is 30,000 to 200,000 per cm, and no gap is given where it ends well below the cells' lowest transitions. The index is at 633 nm, from ε∞ in a finite field, with that spectrum's dispersion.", "check_against_measurements": {"summary": "Against measurements on dense films and bulk glasses of oxides and oxynitrides, this method's mean error, and its root-mean-square error in a change, were: density 1% low and 5% (45 cases); Young's modulus 18% low and 21% (29 cases); index 1% high and 3% (34 cases); dielectric constant κ 3% low and 37% (76 cases); Tauc gap 13% low and 23% (31 cases, and 1 with no value). Over amorphous materials of all sorts, they were 1% high and 2% for 50 bond lengths, and 1% high and 13% for 53 coordination numbers. No formation energy or thermal conductivity was compared.", "properties": {"density": {"bar": "met", "least_change_taken_as_resolved": "12%"}, "Young's modulus": {"bar": "missed, with an error in a change of 21% (23% among films), against a bar of 11% and 64% for predicting no change", "least_change_taken_as_resolved": "26%"}, "refractive index": {"bar": "missed, with an error in a change of 4.1% among films, against a bar of 3.5% and 19% for predicting no change", "least_change_taken_as_resolved": "7%"}, "dielectric constant κ": {"bar": "missed, with an error in a change of 37% (45% among films), against a bar of 15% and 90% for predicting no change", "least_change_taken_as_resolved": "57%"}, "Tauc gap": {"bar": "missed, with an error in a change of 23%, against a bar of 9% and 39% for predicting no change", "least_change_taken_as_resolved": "26%"}, "mean bond length": {"bar": "missed, with an error in a change of 2.7% among films, against a bar of 2% and 22% for predicting no change", "least_change_taken_as_resolved": "4%"}, "mean coordination number": {"bar": "missed, with an error in a change of 13% (15% among films), against a bar of 10% and 69% for predicting no change", "least_change_taken_as_resolved": "17%"}}}, "known_limit": "In the comparison with measurements, five of nine films with much La or Zr had a calculated κ of 1.6 to 1.8 times the measured one, though two of LaLuO₃ had a third too little. So a rise in κ that comes from adding either may not be real.", "atoms_in_the_cell": {"O": 67, "Ta": 5, "Y": 11, "Zr": 19}, "density_g_per_cm3": 6.072, "youngs_modulus_gpa": 167.145, "mean_coordination": 6.657, "mean_bond_length_angstrom": 2.188, "formation_energy_ev_per_atom": -3.674, "static_dielectric_constant": 21.954, "refractive_index": 2.151, "tauc_gap_ev": 4.903, "bulk_modulus_gpa": 141.5, "shear_modulus_gpa": 64.132, "electronic_dielectric_constant": 4.471, "hse06_gap_between_levels_at_gamma_ev": 4.704, "failures": [], "structure_from_the_learned_potential": {"cubic_cell_side_angstrom": 10.87, "positions_angstrom": {"O": [[0.203, 5.064, 7.424], [8.013, 9.269, 4.902], [6.251, 7.613, 0.914], [8.345, 6.285, 0.023], [0.398, 6.573, 9.946], [10.84, 2.75, 9.311], [8.067, 2.953, 9.22], [7.721, 0.867, 7.001], [9.151, 6.859, 2.554], [9.867, 8.009, 8.277], [9.317, 2.874, 5.842], [2.835, 7.879, 9.984], [6.281, 3.154, 3.923], [3.198, 1.237, 2.733], [7.665, 8.905, 7.359], [5.401, 10.645, 10.658], [1.504, 3.296, 2.851], [6.34, 5.89, 2.975], [6.1, 8.664, 3.203], [0.06, 10.257, 1.852], [5.582, 2.5, 8.514], [2.322, 10.829, 0.664], [5.024, 5.244, 7.735], [10.69, 1.053, 0.201], [3.311, 1.061, 5.472], [7.755, 9.519, 10.373], [7.991, 1.212, 0.576], [2.295, 3.666, 8.077], [2.202, 2.375, 0.36], [5.059, 2.816, 1.093], [1.722, 6.222, 5.149], [9.308, 0.248, 9.278], [5.68, 0.44, 2.179], [8.423, 1.667, 3.665], [5.842, 5.008, 10.052], [1.29, 1.024, 7.637], [10.102, 4.918, 4.197], [2.626, 5.013, 10.267], [8.397, 9.909, 1.907], [7.76, 3.798, 1.236], [3.718, 3.883, 5.894], [3.68, 8.882, 2.016], [10.106, 8.425, 0.284], [0.838, 6.817, 1.96], [10.737, 8.767, 4.245], [4.402, 5.937, 1.078], [0.819, 8.413, 6.568], [10.46, 4.608, 0.326], [7.903, 5.539, 8.173], [1.219, 3.366, 5.422], [10.179, 2.489, 2.021], [2.887, 9.234, 7.434], [5.418, 7.73, 9.028], [5.497, 10.703, 7.81], [6.1, 0.497, 4.997], [2.606, 6.442, 7.67], [2.665, 9.16, 4.569], [5.064, 8.947, 5.769], [6.801, 3.788, 6.384], [3.982, 4.204, 3.397], [10.114, 10.717, 6.08], [0.959, 9.782, 9.646], [0.597, 1.05, 3.998], [4.315, 6.654, 4.568], [7.024, 6.112, 5.336], [3.422, 0.913, 9.412], [9.354, 7.013, 5.357]], "Ta": [[6.485, 4.201, 8.378], [6.477, 10.003, 6.347], [1.905, 4.784, 6.54], [9.487, 10.278, 0.245], [10.106, 6.524, 0.74]], "Y": [[3.704, 1.988, 7.501], [7.703, 7.604, 9.122], [1.68, 8.779, 0.912], [9.608, 10.514, 3.664], [4.159, 9.524, 9.141], [8.898, 5.09, 6.289], [7.054, 0.835, 9.228], [9.883, 1.513, 7.558], [4.377, 10.41, 3.871], [3.112, 4.151, 1.362], [1.458, 10.561, 5.818]], "Zr": [[5.417, 4.872, 4.85], [6.535, 9.571, 1.215], [1.086, 8.065, 8.554], [0.094, 6.831, 3.926], [6.837, 2.214, 2.146], [1.397, 0.95, 9.662], [9.364, 2.773, 0.051], [3.135, 7.841, 5.921], [7.664, 7.392, 3.964], [0.874, 4.595, 9.429], [2.884, 2.738, 4.259], [4.071, 1.075, 0.711], [9.615, 8.754, 6.404], [4.115, 6.212, 9.384], [10.438, 3.006, 3.959], [4.661, 7.26, 2.586], [7.39, 2.083, 5.375], [6.646, 5.537, 0.963], [1.103, 1.285, 1.919]]}}, "structure_relaxed_by_dft": {"cubic_cell_side_angstrom": 10.863, "positions_angstrom": {"O": [[0.202, 5.064, 7.427], [8.012, 9.271, 4.906], [6.261, 7.598, 0.945], [8.338, 6.274, 0.023], [0.4, 6.567, 9.941], [10.829, 2.736, 9.305], [8.059, 2.951, 9.203], [7.717, 0.857, 6.986], [9.15, 6.848, 2.54], [9.873, 8.007, 8.275], [9.309, 2.88, 5.843], [2.83, 7.876, 9.971], [6.263, 3.142, 3.92], [3.189, 1.247, 2.726], [7.672, 8.898, 7.356], [5.403, 10.639, 10.643], [1.5, 3.303, 2.846], [6.333, 5.882, 2.982], [6.093, 8.662, 3.215], [0.056, 10.253, 1.849], [5.577, 2.482, 8.5], [2.314, 10.829, 0.664], [5.018, 5.236, 7.744], [10.671, 1.046, 0.2], [3.321, 1.059, 5.46], [7.74, 9.513, 10.371], [7.99, 1.202, 0.578], [2.299, 3.666, 8.083], [2.182, 2.388, 0.348], [5.055, 2.819, 1.086], [1.723, 6.213, 5.145], [9.29, 0.24, 9.268], [5.665, 0.442, 2.176], [8.418, 1.675, 3.66], [5.845, 4.974, 10.058], [1.301, 1.029, 7.632], [10.106, 4.919, 4.191], [2.625, 5.019, 10.26], [8.383, 9.904, 1.916], [7.753, 3.787, 1.241], [3.709, 3.889, 5.892], [3.716, 8.904, 1.979], [10.086, 8.418, 0.287], [0.852, 6.814, 1.96], [10.713, 8.758, 4.234], [4.4, 5.946, 1.064], [0.83, 8.387, 6.541], [10.444, 4.602, 0.32], [7.896, 5.536, 8.167], [1.214, 3.37, 5.421], [10.179, 2.492, 2.015], [2.874, 9.243, 7.428], [5.425, 7.727, 9.056], [5.495, 10.682, 7.808], [6.109, 0.492, 4.978], [2.615, 6.443, 7.651], [2.66, 9.154, 4.542], [5.053, 8.937, 5.776], [6.794, 3.79, 6.385], [3.975, 4.205, 3.391], [10.115, 10.709, 6.082], [0.948, 9.77, 9.644], [0.602, 1.057, 4.005], [4.304, 6.653, 4.562], [7.014, 6.126, 5.341], [3.421, 0.915, 9.417], [9.349, 7.004, 5.342]], "Ta": [[6.488, 4.183, 8.384], [6.484, 9.992, 6.336], [1.917, 4.782, 6.541], [9.475, 10.27, 0.249], [10.101, 6.52, 0.738]], "Y": [[3.694, 1.983, 7.499], [7.718, 7.601, 9.115], [1.69, 8.777, 0.912], [9.6, 10.51, 3.669], [4.153, 9.517, 9.139], [8.9, 5.092, 6.294], [7.04, 0.823, 9.224], [9.874, 1.516, 7.556], [4.371, 10.416, 3.87], [3.106, 4.153, 1.361], [1.465, 10.561, 5.822]], "Zr": [[5.416, 4.877, 4.846], [6.519, 9.565, 1.221], [1.091, 8.056, 8.543], [0.109, 6.821, 3.925], [6.833, 2.205, 2.151], [1.392, 0.945, 9.663], [9.359, 2.773, 0.058], [3.126, 7.841, 5.912], [7.664, 7.392, 3.955], [0.874, 4.584, 9.428], [2.877, 2.737, 4.255], [4.065, 1.077, 0.708], [9.616, 8.748, 6.394], [4.121, 6.207, 9.386], [10.43, 3.001, 3.967], [4.661, 7.262, 2.582], [7.378, 2.088, 5.374], [6.643, 5.534, 0.966], [1.099, 1.293, 1.914]]}}, "run_times": ["melt and quench on the learned potential PET-MAD-S 1.6 (with VASP's single points, to correct its pressure), 6 runs (96 to 102 atoms): 5,794 to 10,084 s each on 4 vCPUs (AMD EPYC).", "r²SCAN+rVV10 relaxation in VASP, 6 runs (96 to 102 atoms): 274 to 521 s each on 16 vCPUs (AMD EPYC, Intel Xeon).", "r²SCAN response to a field in VASP, 4 runs (96 to 102 atoms): 1,223 to 2,461 s each on 16 vCPUs (AMD EPYC, Intel Xeon).", "r²SCAN+rVV10 force constants in VASP, 4 runs (96 to 102 atoms): 375 to 675 s each on 16 vCPUs (AMD EPYC, Intel Xeon).", "r²SCAN+rVV10 elastic constants in VASP, 6 runs (96 to 102 atoms): 457 to 949 s each on 16 vCPUs (AMD EPYC, Intel Xeon).", "HSE06 levels in VASP, 4 runs (96 to 102 atoms): 182 to 414 s each on 16 vCPUs (AMD EPYC, Intel Xeon).", "r²SCAN optical spectrum in VASP, 4 runs (96 to 102 atoms): 471 to 1,036 s each on 16 vCPUs (AMD EPYC, Intel Xeon)."]}